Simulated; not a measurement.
{"formula": "KCdBe2F8", "space_group": "C2/m", "property": "orbital make-up of the electronic states", "method": {"name": "r²SCAN, with Löwdin's projections of the states", "program": "our DFT code", "known_error": "In our tests on 61 crystals, our DFT code and VASP agreed within 0.05 eV on a centre and 1 point on a share nine times in ten, but another choice of orbitals often changes a share by 10 to 60% of itself, and typically moves a centre by 0.1 eV, or by 0.3 for an early metal's d and 0.7 for a metal's p."}, "notes": ["Our DFT code projects the states on free atoms' orbitals, made orthogonal by Löwdin's method, and our own script averages over energy, so counts and shares are approximate.", "A shell's centre is the mean energy of the middle 80% of its filled states, over all its element's atoms, and its marks are the means around their 10% and 90% points. Its count includes its share of the bonds, so a formally empty shell has one too.", "What a shell has below the lowest energy that is counted, as in the 2s bands of N, O and F, is left out, so its count can be short.", "In our tests against measurement (in arXiv:1505.05245 and arXiv:2007.11150), r²SCAN put the d states of Zn and Cd 1.6 to 3.2 eV too high.", "Energies are from the valence-band top, and states are counted down to −12 eV, or −17 for K 3p and Cd 4d. A shell may have gaps between its marks, so its centre is a mean and needn't be a level. Weight in a distant band can pull a mark far out, and the centre too.", "The shares of the highest filled and the lowest empty state are means over any states that are degenerate with them. Those within 0.3 eV can differ, since a flatter band nearby can outweigh that state.", "The rest of the states lies in shells that aren't named, such as most elements' outer s, or in no orbital, as between the atoms. Most metals' empty p shells aren't projected on, so their neighbours' counts and shares take in part of that weight.", "The remaining notes are on the crystal's structure and ground state.", "Where the moments lie on non-metals, the gap in r²SCAN can be far narrower than a hybrid functional's.", "r²SCAN can choose the wrong magnetic order, or give one to a crystal that really has none."], "caution": "The crystal's structure or ground state is in some doubt; see the notes after the results.", "structure": {"cell": {"a": 8.558, "b": 5.763, "c": 7.616, "beta": 127.55}, "sites": [["K", "2a", 0, 0, 0], ["Cd", "2c", 0, 0, 0.5], ["Be", "4i", 0.4604, 0, 0.6955], ["F", "4i", 0.2549, 0, 0.4714], ["F", "4i", 0.3838, 0, 0.8447], ["F", "8j", 0.0807, 0.2811, 0.7452]], "relaxed_in": "r²SCAN", "starting_structure": "a calculated one from the Alexandria database"}, "values": {"filled_shells": {"K 3p": {"electrons_per_atom": 6.0, "centre_eV": -9.37, "lower_mark_eV": -9.4, "upper_mark_eV": -9.3}, "Cd 4d": {"electrons_per_atom": 10.0, "centre_eV": -4.56, "lower_mark_eV": -5.2, "upper_mark_eV": -2.0}, "F 2p": {"electrons_per_atom": 5.6, "centre_eV": -1.89, "lower_mark_eV": -4.0, "upper_mark_eV": -0.5}}, "shares_within_0.3_eV_of_the_valence_band_top_percent": {"F 2p": 86, "Cd 4d": 13, "the rest": 1}, "shares_within_0.3_eV_of_the_conduction_band_bottom_percent": {"F 2p": 97, "the rest": 2}, "shares_of_the_highest_filled_state_percent": {"F 2p": 86, "Cd 4d": 13}, "shares_of_the_lowest_empty_state_percent": {"F 2p": 97, "the rest": 3}, "other_spins_edge_below_the_valence_band_top_eV": 0.01, "other_spins_edge_above_the_conduction_band_bottom_eV": 5.21, "top_and_bottom_have_opposite_spins": false}, "ground_state": {"method": "r²SCAN", "program": "our DFT code", "energy_above_hull_meV_per_atom": 50, "magnetic_order": "ferromagnetic", "kind_of_order_is_decided_in_this_method": false}, "notes_on_the_results": {"notes": ["The highest energy at which K 3p holds most of the states is −9.31 eV, and the next band begins 3.65 eV above that.", "The remaining notes are on the crystal's structure and ground state.", "The crystal's relaxation moved far from the starting structure.", "The magnetic order is undecided, since the lowest states are too close to rank with confidence.", "The gap depends on the order: in r²SCAN and on the same k-points, another state, with opposed spins and no net moment, has a gap that is 0.06 eV wider."]}, "run_times": {"this_property": ["Our DFT code, r²SCAN single point with density of states (12 atoms, 6×6×6 k-mesh, 13×13×13 k-mesh for the density of states, spin-polarised): 59 s on 16 vCPUs (Intel Xeon)."]}}